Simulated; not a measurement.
{"formula": "MnF2", "space_group": "P4_2/mnm", "property": "relaxed structure and ground state", "method": {"name": "PBE", "program": "dft", "in_general": "The crystal is relaxed with density functional theory in a plane-wave PAW code, using PBE, a GGA functional, with spin. DFT starts from a learned potential's guess (PET-MAD or PET-OMat) where that lies near the starting structure, and from the starting structure too where the guess goes far. A few collinear magnetic orders are tried wherever a moment survives, and the relaxation keeps the starting symmetry unless such an order lowers it. All this is at 0 K, for perfectly ordered crystals, without zero-point energy, spin–orbit coupling, a Hubbard U or long-range dispersion forces."}, "values": {"volume_Å3_per_atom": 13.49, "density_g_per_cm3": 3.81, "formation_energy_eV_per_atom": -2.332, "band_gap_eV": 2.24, "least_direct_gap_eV": 2.29, "magnetic_order": "antiferromagnetic", "net_spin_moment_μB_per_formula_unit": 0.0, "largest_atomic_spin_moment_μB": 4.17}, "structure": {"cell": {"a": 4.937, "c": 3.321}, "sites": [["Mn", "2a", 0, 0, 0], ["F", "4f", 0.3035, 0.3035, 0]], "relaxed_in": "PBE", "starting_structure": "a measured one from the Crystallography Open Database", "before_relaxation": {"space_group": "P4_2/mnm", "cell": {"a": 4.874, "c": 3.311}, "sites": [["Mn", "2a", 0, 0, 0], ["F", "4f", 0.3053, 0.3053, 0]]}}, "measured": ["Measured at an unlisted temperature: a = 4.874 Å and c = 3.311 Å (Baur and Khan, Acta Crystallographica B, 1971; COD 9007535). The relaxed volume is 2.9% larger. In the measured cell, the relaxed fractional coordinates put every atom within 0.02 Å of its measured place."], "notes_on_the_results": {"notes": ["Relaxed MnF₂: space group P4_2/mnm, 6 atoms in the primitive cell, 13.49 Å³ per atom, 3.81 g/cm³", "Neighbours: Mn has 6 F (2 at 2.12 and 4 at 2.15 Å) [MnF₆ octahedron, angles 79 to 101°]. F has 3 Mn (1 at 2.12 and 2 at 2.15 Å). The shortest Mn–Mn distance is 3.32 Å.", "Formation energy: −2.332 eV per atom, from α-Mn (space group I-43m, taken as ferrimagnetic, unlike the real metal) and F₂ molecules.", "Magnetism: antiferromagnetic, with no net moment. Spins are parallel out to 3.32 Å, and opposed in all of the Mn–Mn pairs at 3.87 Å and in none at 4.94 Å. The spins form alternating (100) layers, 2.5 Å apart. The moments within atomic spheres, whose radii are about 0.4 of each atom's shortest bond and so grow with it, are Mn ±4.17, F ±0.03 μB.", "This is the lowest state found from nine collinear starts. On the structure relaxed from parallel spins, rougher runs with fewer k-points give the states these energies in meV per Mn, by the share of Mn–Mn pairs that are opposed: this order (none at 3.34 Å, all at 3.88 Å and none at 4.95 Å), −50; half at 3.34 Å, 3/4 at 3.88 Å and none at 4.95 Å, −40; all at 3.34 Å, half at 3.88 Å and none at 4.95 Å, −31; all at 3.34 Å, half at 3.88 Å and half at 4.95 Å, −31; parallel, 0. With each relaxed and with the full k-points, this state lies 51 meV per Mn below parallel spins. The list leaves out further states, from −30 up.", "Band gap (PBE): 2.24 eV, indirect, from X to Γ. The least direct gap is 2.29 eV, at Γ."]}, "run_times": {"this_calculation": ["PBE single point, 13 runs (spin-polarised): from 5 s (6 atoms, 175 k-points) to 27 s (24 atoms, 18 k-points, light settings) on 4 vCPUs (Intel Xeon), summing to 2.7 min.", "PBE relaxation, 2 runs (6 atoms, 175 k-points, spin-polarised): 32 s (5 steps) and 47 s (6 steps) on 4 vCPUs (Intel Xeon).", "PBE single point with band energies, 2 runs (6 atoms, 448 k-points, spin-polarised): 22 s (bands at 141 k-points) and 29 s (bands at 29 k-points) on 4 vCPUs (Intel Xeon).", "Together these used 19 vCPU-minutes."]}}